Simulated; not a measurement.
{"formula": "SrHgRe2O8", "space_group": "C2/m", "property": "spin–orbit splittings at the band edges", "method": {"name": "r²SCAN with spin–orbit coupling", "program": "dft", "known_error": "In our tests on 11 semiconductors with no atom heavier than tellurium, r²SCAN's split-off energies were typically 5% under the measured ones (in Carrier and Wei, arXiv:cond-mat/0403409), while its gaps are usually too narrow, and its spin splittings have had only one test against measurement (Sakano et al., arXiv:1205.3005)."}, "notes": ["The bands, and so the gap, were made self-consistent with spin–orbit coupling, with no atom moved.", "The crystal has an inversion, which with time reversal keeps every level twofold, so no band's spins are split.", "Coordinates of k are in the reciprocal axes of the conventional cell.", "The remaining notes are on the crystal's structure and ground state.", "The gap in r²SCAN+rVV10 is typically 20 to 30% too narrow, by our tests."], "caution": "The crystal's structure or ground state is in some doubt; see the notes after the results.", "values": {"r²SCAN_gap_without_the_coupling_eV": 2.83, "r²SCAN_gap_with_the_coupling_eV": 2.8, "valence_top_at": "zone-boundary point k = (0, 0, 0.5)", "conduction_bottom_at": "zone-boundary point k = (0, 0, 0.5)", "valence_spin_splitting_meV": 0, "valence_spin_splitting_coefficient_α_eV_Å": 0, "conduction_spin_splitting_meV": 0, "conduction_spin_splitting_coefficient_α_eV_Å": 0}, "structure": {"cell": {"a": 11.269, "b": 6.518, "c": 7.187, "beta": 89.65}, "sites": [["Sr", "2a", 0, 0, 0], ["Hg", "2c", 0, 0, 0.5], ["Re", "4i", 0.3344, 0, 0.7417], ["O", "4i", 0.1889, 0, 0.8214], ["O", "4i", 0.336, 0, 0.504], ["O", "8j", 0.0938, 0.283, 0.1769]], "relaxed_in": "r²SCAN+rVV10", "starting_structure": "a calculated one from the Alexandria database"}, "ground_state": {"method": "r²SCAN+rVV10", "program": "dft", "energy_above_hull_meV_per_atom": 93, "magnetic_order": "none"}, "notes_on_the_results": {"notes": ["Without the coupling, neither edge is a threefold level that lies clear of the other bands, so no split-off energy is given.", "The remaining notes are on the crystal's structure and ground state.", "The crystal's structure is within 0.1 Å of space group P-3m1.", "The crystal's strongest bonds, judged by their lengths, formed layers before its relaxation, and now form a three-dimensional network."]}, "run_times": {"this_property": ["r²SCAN single point, 2 runs (12 atoms): 9 s (36 k-points) and 17 s (144 k-points) on 4 vCPUs (Intel Xeon).", "r²SCAN single point with band energies (12 atoms, 36 k-points, bands at 79 k-points): 11 s on 16 vCPUs (Intel Xeon).", "r²SCAN single point with band energies, 2 runs (12 atoms, 36 k-points): 10 s (bands at 14 k-points) and 11 s (bands at 15 k-points) on 4 vCPUs (Intel Xeon).", "r²SCAN+SOC single point with band energies (12 atoms, 36 k-points, with a search for the band edges over many further k-points): 17 s on 16 vCPUs (Intel Xeon).", "Together these used 11 vCPU-minutes."]}}